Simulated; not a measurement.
{"formula": "SnAs2", "space_group": "Pa-3", "property": "Mössbauer parameters", "of": {"nucleus": "119Sn"}, "method": {"name": "r²SCAN+rVV10", "program": "dft", "known_error": "In our tests its isomer shifts missed 27 measured ones by 0.12 mm/s on average, and its splittings were typically a quarter off, and too large for tin(II)."}, "notes": ["The parameters are for atoms at rest. Velocities are for the γ ray of 23.87 keV. The splitting has the sign of eQVzz, for the excited level's tabulated quadrupole moment Q of −132 mb (Stone, IAEA, INDC(NDS)-0833, 2021).", "The isomer shift is against CaSnO₃ or SnO₂, from the density at the nucleus by a straight line that is fitted to the measured shifts of 27 sites. How well it ranks similar crystals hasn't been tested.", "Spin–orbit coupling is left out, which can move the gradients at and beside Sn. In our tests it moved some heavy elements' by next to nothing, and Bi's in Bi₂Se₃ by over half."], "structure": {"cell": {"a": 6.589}, "sites": [["Sn", "4a", 0, 0, 0], ["As", "8c", 0.3953, 0.3953, 0.3953]], "relaxed_in": "r²SCAN+rVV10", "starting_structure": "a calculated one, made by putting other elements into a structure from the Materials Project or the Crystallography Open Database and relaxing it with the learned potential PET-OMat"}, "values": {"sites": {"Sn": {"isomer_shift_mm_per_s": 1.89, "quadrupole_splitting_mm_per_s": -0.01, "Vzz_1e21_V_per_m2": 0.085, "asymmetry": 0, "Vzz_axis": "along ⟨111⟩"}}}, "ground_state": {"method": "r²SCAN+rVV10", "program": "dft", "energy_above_hull_meV_per_atom": 23, "magnetic_order": "none"}, "notes_on_the_results": {"notes": ["By Löwdin's projections, Sn's valence shell holds 1.36 s and 2.25 p electrons, of which the p orbital along the axis of Vzz holds 0.75 electrons, and the two across it 0.75 each on average. These counts move charge from anions to cations, so they compare only between sites with like neighbours, and to about 0.03 electron. In our tests an imbalance of under 0.2 electron followed the gradient poorly. In a few test crystals an s electron was worth about +3.6 mm/s of shift, and a p electron −0.4.", "The remaining notes are on the crystal's structure and ground state.", "Another structure of this formula, one built by analogy with a form of GeAs₂, in space group Pbam, lies 5 meV per atom below the crystal."]}, "run_times": {"this_property": ["r²SCAN+rVV10 single point with electric field gradients, 2 runs (12 atoms): 9 s (432 k-points) and 10 s (686 k-points) on 16 vCPUs (AMD EPYC).", "r²SCAN+rVV10 single point (12 atoms, 432 k-points): 10 s on 16 vCPUs (AMD EPYC).", "Together these used 7.7 vCPU-minutes."]}}